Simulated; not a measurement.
{"title": "Br₂ breaking its Br–Br bond, on bare monoclinic ZrO₂(-111)", "sort": "an etchant's dissociation", "process": "chemical etching, by neutral molecules or atoms in a vacuum, with no ions, light or solvent", "equation": "the surface + Br₂(g) → Br (on 1 O) + Br (on 1 Zr)", "notation": "A star marks an atom that is bound to the rest of the solid, a dot a dangling bond, and (g) one molecule or atom in the gas.", "surface": "bare monoclinic ZrO₂(-111).", "molecules": ["Br₂, bromine"], "series": [{"series": "A molecule breaks one of its bonds on a bare surface (the surface: bare monoclinic ZrO₂(-111))", "what_changes": "the etchant", "here": "Br₂"}, {"series": "A molecule breaks one of its bonds on a bare surface (the etchant: Br₂)", "what_changes": "the surface and its site", "here": "bare monoclinic ZrO₂(-111)"}], "method": {"slab": "The slab was cut from the bulk crystal, with 3 trilayers, of which the lowest is held. Its back is bare and relaxed. For this record DFT relaxed all but the 36 held atoms of the slab's 108 (Zr₃₆O₇₂), in a periodic cell of 11.97 by 12.18 Å at 114° (1.33 nm²) that is 25 Å high. The cell's sides and the held atoms' places were set beforehand, with our DFT code, another plane-wave PAW code.", "dft": "Plane-wave PAW DFT in VASP 6.6.1, with a cutoff of 500 eV, the Γ point alone, Gaussian smearing of 0.01 eV and a dipole correction. Each gas is one molecule in a box, at the same cutoff. The PAW datasets are VASP's Br_GW, O_GW_new and Zr_sv_GW, whose projectors are applied in real space on slabs. Structures were converged on r²SCAN+rVV10's own forces, to 0.03 eV/Å unless a doubt says otherwise, by our optimiser, in which a learned potential only chooses the next point. Each energy is then a single point from a fresh start, with its total moment held at a whole number. Where a closed shell on a slab had orbitals that polarise easily, or a narrow gap, a start with opposed moments was tried too, and a triplet if that won, if the gap was narrow or, in r²SCAN+rVV10, if one atom had filled and empty levels close together. A molecule with a small gap was tried at other total moments. Other methods began from r²SCAN+rVV10's moments, and on a slab kept an open shell's total. The lowest state is given, and that search can miss a lower one. The values in HSE06-D3(BJ), rev-vdW-DF2 and RPBE are such single points on r²SCAN+rVV10's structures, and not those methods' own minima or saddles. RPBE has no dispersion term, so can put a state that dispersion binds, as it does a large adsorbed molecule, far too high. Short launches in RPBE start each run, seed its spins, and print the charges of r²SCAN+rVV10's orbitals, which they then hold still. Their energies and forces, of which VASP can warn, aren't used. HSE06's exact exchange is on VASP's coarser grid (PRECFOCK = Fast), which by an estimate puts about 1% of such cases off by 0.02 to 0.05 eV, or over 10% of a small value.", "search": "Paths were searched with the potential PET-MAD (PET-MAD-S 1.6, learned from r²SCAN without spin), with D3(BJ) added. From 15 choices of reacting atoms it relaxed 112 poses with the bonds half made, tried to climb from 19 of them to saddles, and drove the bonds from 10 other starts, and found 14 paths, repeats included. 9 of the lowest paths were then tried in DFT. The record gives one that runs downhill from the gas if there is one, and otherwise the lowest, preferring those without side reactions. Each saddle has a negative curvature in DFT, and was followed down on both sides. A lower path, or another reaction altogether, may exist. Any barrier between the gas and the path's start wasn't searched for in DFT. Beside those counts, a second search from 40 new starts, with another learned potential, offered DFT two further paths. The path that is given came from it. The lowest product was sought from poses of the whole gas, and then by 209 relaxations in another learned potential, with the fragments set down at random sites or as in like cases' products. DFT relaxed 4 of the forms that those searches gave. The times that are listed leave out those searches' runs on the potentials.", "zero_point_terms": "They are harmonic, from the vibrations of 10 atoms at and around the reacting bonds, with all the others held. DFT's are from central differences of 0.03 Å, which soften the turning of an X–H, so that a free H₂'s or HF's reads up to about 200i cm⁻¹. "}, "known_errors": ["This sort of step hasn't been checked against measurements. Where 17 saddles from the same search were set against experiments, mostly for small molecules on silicon and metals, r²SCAN+rVV10's energy from the gas was off by 0.38 eV on average (70% of their mean size), and too low in 16. These checks, and any counts of repeated searches, are from calculations in our DFT code, another code. The quickest 26 of 28 steps that were searched afresh in both codes had the same sort of outcome, though in one a search found only a part of the path. Their r²SCAN+rVV10 barriers and other energies differed by a mean 0.018 eV (under 2%), and by at most 0.05 eV but for two reaction energies (0.13 and 0.28 eV), whose searches probably found different products. The other 2 weren't compared.", "In a random 44 steps with a whole barrier, a harder search from another seed moved that by a mean 0.04 eV (3%), and lowered no highest saddle by over 0.05 eV, but in two it found only a barrier 0.3 or 0.5 eV (5 or 48%) higher. Of eight with a partial or stray path, it lowered one by 1.05 eV (75% of those barriers' mean). Of 11 with no barrier, it gave a saddle in one. ", "Energies are electronic ones, extrapolated to no smearing, with no zero-point, thermal or entropy terms and no spin–orbit coupling. They hold for this slab and coverage, and the slab's size wasn't varied for this case.", "The usual search tries only some starts, at nearby pairs of sites, so for a dissociation it can miss a much easier route, such as an attack from another side or by a farther atom."], "doubts": ["Some of these results are doubtful; see the notes after them."], "reacting_bonds": {"mechanism_searched": "One Br–Br bond parts. The halves were drawn towards open atoms of the surface, but are free to end anywhere, or to part further.", "site_and_mechanism": "with Br drawn to Zr and Br to O", "bonds_to_break": ["Br109–Br110"], "pairs_that_the_search_drew_together": ["Zr97–Br109", "O107–Br110"]}, "outcome": "One saddle was found on the path. The lowest product found is Br (on 1 O) + Br (on 2 Zr).", "values": [{"quantity": "barrier", "definition": "The energy of the saddle less that of the adsorbed complex. The path itself starts 0.22 eV above the latter, and no barrier between those two was calculated.", "eV": {"r²SCAN+rVV10": 0.28, "HSE06-D3(BJ)": 0.26, "rev-vdW-DF2": 0.39, "RPBE": 0.54}, "agreement": "The slab's 3 methods with dispersion span 0.13 eV, or 46% of r²SCAN+rVV10's value.", "zero_point_term_to_add_eV": {"r²SCAN+rVV10": 0.0}}, {"quantity": "saddle's energy from the gas", "definition": "The energy of the saddle less that of the reactants apart. It's negative where the saddle lies below the gas's level.", "eV": {"r²SCAN+rVV10": -0.58, "HSE06-D3(BJ)": -0.64, "rev-vdW-DF2": -0.43, "RPBE": 0.52}, "agreement": "The slab's 3 methods with dispersion agree on the sign, and span 0.21 eV, or 36% of r²SCAN+rVV10's value. RPBE, without dispersion, has the opposite sign to r²SCAN+rVV10.", "zero_point_term_to_add_eV": {"r²SCAN+rVV10": 0.01}}, {"quantity": "reverse barrier", "definition": "The energy of the saddle less that of the path's end.", "eV": {"r²SCAN+rVV10": 0.12, "HSE06-D3(BJ)": 0.19, "rev-vdW-DF2": 0.06, "RPBE": 0.11}, "agreement": "The slab's 3 methods with dispersion span 0.13 eV, or 108% of r²SCAN+rVV10's value.", "zero_point_term_to_add_eV": {"r²SCAN+rVV10": -0.01}}, {"quantity": "adsorption energy", "definition": "The energy of the adsorbed complex less that of the reactants apart. It's negative where the gas binds, before it reacts. Only places near the reacting sites were searched.", "eV": {"r²SCAN+rVV10": -0.86, "HSE06-D3(BJ)": -0.9, "rev-vdW-DF2": -0.82, "RPBE": -0.02}, "agreement": "The slab's 3 methods with dispersion agree on the sign, and span 0.08 eV, or 9% of r²SCAN+rVV10's value.", "zero_point_term_to_add_eV": {"r²SCAN+rVV10": 0.01}}, {"quantity": "reaction energy", "definition": "The energy of the path's end less that of the reactants apart. It's negative where the step releases energy. The product is the minimum in which this path ends, and may not be the lowest.", "eV": {"r²SCAN+rVV10": -0.7, "HSE06-D3(BJ)": -0.82, "rev-vdW-DF2": -0.49, "RPBE": 0.41}, "agreement": "The slab's 3 methods with dispersion agree on the sign, and span 0.33 eV, or 47% of r²SCAN+rVV10's value. RPBE, without dispersion, has the opposite sign to r²SCAN+rVV10.", "zero_point_term_to_add_eV": {"r²SCAN+rVV10": 0.02}}, {"quantity": "reaction energy to the lowest product found", "definition": "The energy of the same bond's splitting, to the lowest product of a separate search over sites and conformers, which a learned potential proposed and DFT relaxed. No path to that product was calculated. This case's series take this value. In it Br109 is bonded to Zr90 and Zr97; Br110 is bonded to O107.", "eV": {"r²SCAN+rVV10": -1.18, "HSE06-D3(BJ)": -1.29, "rev-vdW-DF2": -0.93, "RPBE": 0.15}, "agreement": "The slab's 3 methods with dispersion agree on the sign, and span 0.36 eV, or 31% of r²SCAN+rVV10's value. RPBE, without dispersion, has the opposite sign to r²SCAN+rVV10."}], "rate_constants": {"about": "log₁₀ of rates in s⁻¹ over one saddle at one site, by harmonic transition-state theory. Each takes its method's energies, and r²SCAN+rVV10's quantum vibrations of the atoms that the zero-point terms cover, with those under 50 cm⁻¹ raised to that. The spread is that of the methods with dispersion. It isn't the whole error, since tunnelling, other paths, anharmonic motion and the other atoms' entropy are left out. None is given where a barrier is too low for the theory, or from a molecule that the method binds by under 3kT. They haven't been checked against measurements, and aren't rates of growth or etching.", "tables": [{"of": "From the gas over the saddle. It's for a free site and an ideal gas at 1 Torr, and holds while adsorbed molecules mostly desorb again. None is given where they would mostly fill the site.", "rates": [{"celsius": 600, "log10_per_second": {"r²SCAN+rVV10": null, "HSE06-D3(BJ)": null, "rev-vdW-DF2": 3.9, "RPBE": -1.5}}]}, {"of": "From the adsorbed complex over the saddle. The molecule can desorb instead, so this doesn't rank gases by how readily they react.", "rates": [{"celsius": 25, "log10_per_second": {"r²SCAN+rVV10": 7.4, "HSE06-D3(BJ)": 7.8, "rev-vdW-DF2": 5.5, "RPBE": null}, "spread_in_decades": 2.3}, {"celsius": 250, "log10_per_second": {"r²SCAN+rVV10": 9.5, "HSE06-D3(BJ)": 9.7, "rev-vdW-DF2": 8.4, "RPBE": null}, "spread_in_decades": 1.3}, {"celsius": 600, "log10_per_second": {"r²SCAN+rVV10": 10.6, "HSE06-D3(BJ)": 10.7, "rev-vdW-DF2": 9.9, "RPBE": null}, "spread_in_decades": 0.8}]}, {"of": "Backwards from the path's end over the saddle.", "rates": [{"celsius": 25, "log10_per_second": {"r²SCAN+rVV10": 10.3, "HSE06-D3(BJ)": 9.2, "rev-vdW-DF2": 11.3, "RPBE": 10.4}, "spread_in_decades": 2.1}, {"celsius": 250, "log10_per_second": {"r²SCAN+rVV10": 11.1, "HSE06-D3(BJ)": 10.5, "rev-vdW-DF2": 11.7, "RPBE": 11.2}, "spread_in_decades": 1.2}, {"celsius": 600, "log10_per_second": {"r²SCAN+rVV10": 11.6, "HSE06-D3(BJ)": 11.2, "rev-vdW-DF2": 11.9, "RPBE": 11.6}, "spread_in_decades": 0.7}]}]}, "notes": ["In the potential, 1 of the 14 paths that were found reached the product with no saddle."], "states": {"about": "All of these are r²SCAN+rVV10's, unless a key names another method. An atom's number is its place in the cell, and a bonded neighbour is any atom within about 1.3 times the sum of the covalent radii, which at a saddle can be a mere contact. Energies count from the surface before the step, with any arriving gas far away. An imaginary wavenumber is from DFT's curvature along a direction that the optimiser's model gave, so its size is roughly a lower limit. A slab's gap and edges are those of the whole thin slab at its k-points, surface states and underside included, so they aren't the material's own. Where a molecule has no bound empty level, its LUMO is a state of its box. The dipole is the whole cell's, and is positive where its positive end is on top. Bader's charges are from VASP's smooth valence density, in basins that critic2 found, and in tests lay up to 0.23 e from those of our DFT code (about 6% of Si's, and 10% of H's). ", "in_order": [{"state": "the surface before the step", "is": "a minimum", "bonded_neighbours_Å": {"Zr97": "O107 1.98, O73 2.00, O94 2.13, O76 2.26, O103 2.27, O100 2.28", "O107": "Zr97 1.98, Zr83 1.98"}, "bader_charges_e": {"Zr97": 2.64, "O107": -1.21}, "gap_eV": {"r²SCAN+rVV10": 4.16, "HSE06-D3(BJ)": 5.25}, "band_edges_from_the_vacuum_eV": {"r²SCAN+rVV10": {"highest_filled": -6.88, "lowest_empty": -2.72}, "HSE06-D3(BJ)": {"highest_filled": -7.57, "lowest_empty": -2.32}}, "dipole_e_Å": 0.0}, {"state": "the arriving gas", "is": "a molecule of Br₂", "lengths_Å": {"Br109–Br110": 2.29}, "bonded_neighbours_Å": {"Br109": "Br110 2.29", "Br110": "Br109 2.29"}, "bader_charges_e": {"Br109": 0.0, "Br110": 0.0}, "homo_lumo_gap_eV": {"r²SCAN+rVV10": 2.64, "HSE06-D3(BJ)": 3.7}}, {"state": "the adsorbed complex", "is": "a minimum off the path, the lowest that was found with the gas whole, which may lie at another site", "energy_eV": -0.86, "lengths_Å": {"Br109–Br110": 2.37, "Br110–Zr90": 2.78, "Br110–O100": 2.51}, "bonded_neighbours_Å": {"Zr90": "O95 2.05, O76 2.11, O81 2.12, O69 2.14, O85 2.16, O100 2.21, Br110 2.78", "O100": "Zr90 2.21, Zr93 2.25, Zr97 2.32", "Br109": "Br110 2.37", "Br110": "Br109 2.37, Zr90 2.78"}, "bader_charges_e": {"Zr90": 2.62, "O100": -1.27, "Br109": -0.1, "Br110": 0.0, "sum over the atoms from the gas": -0.1}, "gap_eV": {"r²SCAN+rVV10": 2.11, "HSE06-D3(BJ)": 3.18}, "dipole_e_Å": 0.03, "other_bonds_since_the_reactants": "Zr90–Br110 formed"}, {"state": "the path's start", "is": "a minimum", "energy_eV": -0.64, "lengths_Å": {"Br109–Br110": 2.51, "Zr97–Br109": 4.35, "O107–Br110": 2.17}, "other_bonds_since_the_reactants": "Zr91–Br109 and Zr97–Br110 formed"}, {"state": "the saddle", "is": "a saddle", "energy_eV": -0.58, "lengths_Å": {"Br109–Br110": 3.19, "Zr97–Br109": 4.36, "O107–Br110": 1.87}, "bonded_neighbours_Å": {"Zr97": "O73 2.03, O94 2.09, O76 2.13, O103 2.15, O107 2.20, O100 2.25, Br110 2.93", "O107": "Br110 1.87, Zr97 2.20, Zr83 2.22", "Br109": "Zr91 2.72", "Br110": "O107 1.87, Zr97 2.93"}, "bader_charges_e": {"Zr97": 2.65, "O107": -1.01, "Br109": -0.62, "Br110": 0.24, "sum over the atoms from the gas": -0.38}, "gap_eV": {"r²SCAN+rVV10": 2.48, "HSE06-D3(BJ)": 3.39}, "dipole_e_Å": -0.39, "other_bonds_since_the_reactants": "Zr91–Br109 formed"}, {"state": "the path's end", "is": "a minimum", "energy_eV": -0.7, "lengths_Å": {"Br109–Br110": 3.88, "Zr97–Br109": 4.38, "O107–Br110": 1.83}, "bonded_neighbours_Å": {"Zr97": "O73 2.02, O94 2.08, O103 2.12, O76 2.13, O100 2.23, O107 2.23", "O107": "Br110 1.83, Zr97 2.23, Zr83 2.25", "Br109": "Zr91 2.61", "Br110": "O107 1.83"}, "bader_charges_e": {"Zr97": 2.67, "O107": -1.01, "Br109": -0.66, "Br110": 0.28, "sum over the atoms from the gas": -0.38}, "gap_eV": {"r²SCAN+rVV10": 2.34, "HSE06-D3(BJ)": 3.37}, "dipole_e_Å": -0.39, "other_bonds_since_the_reactants": "Zr91–Br109 formed"}]}, "structures": {"about": "Positions in Å of the reacting groups and the atoms that hold them, with the vacuum along +z. The minima and saddles are r²SCAN+rVV10's. The slab is periodic in its plane, so two bonded atoms may be printed a cell apart.", "the path's start": "O73 0.38 10.03 12.36; O76 -2.39 11.02 12.66; Zr83 2.14 9.19 13.33; Zr91 -0.48 14.38 13.70; O94 0.69 12.57 13.47; Zr97 -0.58 10.96 13.88; O100 -1.76 9.06 14.29; O103 -1.69 12.82 14.34; O107 1.04 10.03 14.88; Br109 0.27 14.10 16.77; Br110 0.87 11.73 16.22", "the saddle": "O73 0.40 10.06 12.36; O76 -2.39 11.01 12.64; Zr83 2.20 9.17 13.24; Zr91 -0.47 14.40 13.82; O94 0.71 12.56 13.61; Zr97 -0.64 10.98 13.85; O100 -1.77 9.09 14.30; O103 -1.71 12.78 14.33; O107 0.98 9.95 14.93; Br109 0.28 14.38 16.43; Br110 1.07 11.30 16.22", "the path's end": "O73 0.40 10.08 12.37; O76 -2.39 11.00 12.62; Zr83 2.20 9.17 13.22; Zr91 -0.48 14.42 13.88; O94 0.72 12.57 13.73; Zr97 -0.64 10.99 13.84; O100 -1.74 9.11 14.30; O103 -1.73 12.75 14.31; O107 1.08 10.10 14.94; Br109 -0.02 14.45 16.46; Br110 1.99 11.15 16.12"}, "notes_on_the_results": {"doubts": ["Another proposed path, which might be lower, came to nothing in DFT. It reacted in another way first."]}, "run_times": ["search for the step's paths with the learned potential PET-MAD and D3(BJ) (110 atoms): 3,818 s on 16 vCPUs (AMD EPYC).", "starts for a second search with the learned potential PET-MAD and D3(BJ) (110 atoms): 382 s on 8 vCPUs (AMD EPYC).", "searches for saddles and their ends with a learned potential, and not DFT (110 atoms): 33 s on one shared H100.", "single points on a second search's paths with the learned potential PET-MAD and D3(BJ) (110 atoms): 134 s on 4 vCPUs (Intel Xeon).", "r²SCAN+rVV10 relaxation in VASP, with the learned potential PET-MAD choosing the steps (108 atoms): 798 s on 16 vCPUs (AMD EPYC).", "r²SCAN+rVV10 single point in VASP, after a rough start in RPBE, 11 runs (108 to 110 atoms): 296 to 1,252 s each on 32 vCPUs (AMD EPYC, Intel Xeon).", "r²SCAN+rVV10 relaxation of a molecule in VASP, with the learned potential PET-MAD choosing the steps (2 atoms): 223 s on 8 vCPUs (AMD EPYC).", "r²SCAN+rVV10 single point of a molecule in VASP, after a rough start in RPBE (2 atoms): 199 s on 8 vCPUs (AMD EPYC).", "r²SCAN+rVV10 search for saddles and their ends in VASP, with the learned potential PET-MAD choosing the steps (110 atoms): 47,234 s on 32 vCPUs (AMD EPYC).", "r²SCAN+rVV10 relaxation in VASP, with the learned potential PET-MAD choosing the steps, 7 runs (110 atoms): 487 to 1,658 s each on 32 vCPUs (AMD EPYC, Intel Xeon).", "rev-vdW-DF2 single point in VASP, after a rough start in RPBE, 5 runs (108 to 110 atoms): 265 to 709 s each on 16 vCPUs (AMD EPYC, Intel Xeon).", "RPBE single point in VASP, after a rough start in RPBE, 5 runs (108 to 110 atoms): 226 to 573 s each on 16 vCPUs (AMD EPYC, Intel Xeon).", "HSE06-D3(BJ) single point in VASP, after a rough start in RPBE, 5 runs (108 to 110 atoms): 632 to 1,379 s each on 32 vCPUs (AMD EPYC, Intel Xeon).", "rev-vdW-DF2 single point of a molecule in VASP, after a rough start in RPBE (2 atoms): 129 s on 8 vCPUs (Intel Xeon).", "RPBE single point of a molecule in VASP, after a rough start in RPBE (2 atoms): 41 s on 8 vCPUs (AMD EPYC).", "HSE06-D3(BJ) single point of a molecule in VASP, after a rough start in RPBE (2 atoms): 54 s on 8 vCPUs (Intel Xeon).", "r²SCAN+rVV10 force constants by finite differences in VASP, 4 runs (108 to 110 atoms): 4,778 to 8,655 s each on 32 vCPUs (AMD EPYC, Intel Xeon).", "r²SCAN+rVV10 force constants by finite differences in VASP (2 atoms): 281 s on 8 vCPUs (AMD EPYC)."]}